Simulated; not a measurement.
{"formula": "Ti4AlSnN2", "space_group": "P-6m2", "property": "Bader charges", "method": {"name": "r²SCAN, with Bader's analysis of the density", "program": "our DFT code", "known_error": "In our tests on over 100 crystals, our DFT code's and VASP's mean charges of an element differed by 0.01 e in the median, and by about 0.3 e at most, in perchlorates, where our DFT code's match a calculation with all the electrons."}, "notes": ["A Bader charge is not an oxidation state: in a salt it's usually smaller, and in an alloy it also counts how the atoms share the space.", "Our own script averages the atoms' charges, and gives any maximum of the density on a bond between two like atoms of a non-metal or metalloid to those atoms.", "Electrons between the atoms, as in an electride, count as an atom's unless the density has a maximum there.", "The values leave out spin–orbit coupling."], "structure": {"cell": {"a": 3.033, "c": 13.717}, "sites": [["Ti", "2g", 0, 0, 0.3301], ["Ti", "2h", "1/3", "2/3", 0.1624], ["Al", "1a", 0, 0, 0], ["Sn", "1d", "1/3", "2/3", 0.5], ["N", "2i", "2/3", "1/3", 0.2454]], "relaxed_in": "r²SCAN", "starting_structure": "a calculated one from the Open Quantum Materials Database"}, "values": {"mean_charges_e": {"Ti": 1.39, "Al": -0.84, "Sn": -0.91, "N": -1.91}, "mean_basin_volumes_Å3": {"Ti": 10.2, "Al": 21.5, "Sn": 24.0, "N": 11.6}}, "ground_state": {"method": "r²SCAN", "program": "our DFT code", "energy_above_hull_meV_per_atom": 22, "magnetic_order": "none"}, "run_times": {"this_property": ["Our DFT code, r²SCAN single point with Bader charges (8 atoms, 1,024 k-points): 21 s on 4 vCPUs (AMD EPYC)."]}}